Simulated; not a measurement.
{"formula": "Cs4CaCd3Cl12", "space_group": "Im-3m", "property": "band gap", "method": {"name": "HSE06, without phonons or spin–orbit coupling, but for the values that name the coupling", "program": "dft"}, "notes": ["Whether the gap is direct is left open, since the calculated cell is nearly 4 copies of a smaller one, whose bands it folds together."], "structure": {"cell": {"a": 10.507}, "sites": [["Cs", "8c", 0.25, 0.25, 0.25], ["Ca", "2a", 0, 0, 0], ["Cd", "6b", 0, 0.5, 0.5], ["Cl", "12d", 0.25, 0, 0.5], ["Cl", "12e", 0.2542, 0, 0]], "relaxed_in": "r²SCAN+rVV10", "starting_structure": "a calculated one from the Alexandria database"}, "values": {"band_gap_eV": 4.1, "gap_type": null, "least_direct_gap_eV": null, "band_gap_with_spin_orbit_eV": 4.1}, "ground_state": {"method": "r²SCAN+rVV10", "program": "dft", "energy_above_hull_meV_per_atom": 0, "band_gap_eV": 3.41, "magnetic_order": "none"}, "notes_on_the_results": {"notes": ["Spin–orbit coupling doesn't change the gap in r²SCAN on this structure, and so is taken not to change HSE06's."], "on_the_method": {"known_error": "In our tests on ten ionic halides to which it gave 4 to 6 eV, HSE06 was 1.1 to 2.6 eV narrower than the measured band gap."}}, "run_times": {"this_property": ["HSE06 single point with band energies (20 atoms, 2×2×2 k-mesh, bands at 1 k-point): 13 s on 16 vCPUs (Intel Xeon).", "r²SCAN single point, 2 runs (20 atoms): 17 s (3×3×3 k-mesh) and 27 s (4×4×4 k-mesh) on 4 vCPUs (Intel Xeon).", "r²SCAN single point with band energies (20 atoms, 3×3×3 k-mesh, bands at 22 k-points): 19 s on 16 vCPUs (Intel Xeon).", "r²SCAN single point with band energies (20 atoms, 3×3×3 k-mesh, bands at 2 k-points): 21 s on 4 vCPUs (Intel Xeon).", "r²SCAN+SOC single point with band energies (20 atoms, 3×3×3 k-mesh, with a search for the band edges over many further k-points): 20 s on 16 vCPUs (Intel Xeon).", "Together these used 18 vCPU-minutes.", "Of these, the runs added for a study of the band edges with spin–orbit coupling (methods run: r²SCAN, r²SCAN+SOC) used 15 vCPU-minutes.", "A calculation may also rest on runs that weren't added for it."]}}